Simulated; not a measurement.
{"formula": "RaHg5", "space_group": "P6/mmm", "property": "optical response and colour of a metal", "method": {"name": "r²SCAN", "program": "dft", "known_error": "In our tests on 21 metals, its reflectance near 633 nm missed the measured one by 4 percentage points in the median, but by 19 to 28 in copper, TiN and AuAl₂, and in an earlier test by 38 in VN."}, "notes": ["The spectrum is that of independent particles, without local fields or spin–orbit coupling. The free electrons' damping isn't calculated, but taken as 0.1 eV. The transitions between bands are smeared by 0.1 eV, and their lifetimes, which would smooth peaks and dips, are left out.", "A reflectance is a flat surface's at normal incidence, and the colour is that of its mirror reflection in daylight. They and ε are means over polarisations. The film is free-standing and has that mean ε, and the sunlight is AM1.5G. The sphere is far smaller than the wavelength, and a value for a range is a mean over photon energy. The dip is the lowest clear local minimum from 390 to 750 nm, and its place is only rough.", "The lowest plasmon is taken as the first energy at which ε₁ rises through zero with an ε₂ under 2, or under 5 if that zero is sharp. The strongest peak of energy loss can lie far higher.", "The remaining notes are on the crystal's structure and ground state.", "Nearly all the compounds of Ra from which the hull is built are copies of like elements' compounds, so a missing competing phase is likelier than usual."], "structure": {"cell": {"a": 5.354, "c": 7.208}, "sites": [["Ra", "1a", 0, 0, 0], ["Hg", "1b", 0, 0, 0.5], ["Hg", "4h", "1/3", "2/3", 0.2829]], "relaxed_in": "r²SCAN", "starting_structure": "a guess, made by putting other elements into another crystal's structure, with its cell estimated from like compounds, by learned potentials and a fit to DFT's volumes"}, "values": {"unscreened_plasma_energy_of_free_electrons_eV": 4.59, "least_unscreened_plasma_energy_over_polarisations_eV": 3.62, "polarisation_of_plasmon_and_onset": "across c", "lowest_plasmon_eV": 6.52, "interband_onset_eV": null, "reflectance_percent": {"450 nm": 52, "550 nm": 46, "633 nm": 49, "650 nm": 48}, "permittivity_at_633_nm": {"ε1": -0.86, "ε2": 13}, "dip_in_reflectance": {"wavelength_nm": 540, "reflectance_percent": 45}, "interband_ε2": {"0.5 eV": 66, "0.75 eV": 39, "1 eV": 22, "1.25 eV": 11, "1.5 eV": 12, "2 eV": 13, "3 eV": 12, "5 eV": 2.9}, "plasmonic_quality_−ε1/ε2_at_633_nm": 0.07, "colour_CIELAB": {"L*": 74, "a*": 5, "b*": -5, "C*": 7}, "sunlight_absorbed_by_an_opaque_piece_percent": 38, "daylight_through_a_10_nm_film_percent": 34, "width_of_hyperbolic_range_eV": 0.0, "absorption_of_a_small_sphere_in_water_um2_per_um3": {"400 to 700 nm": 19, "700 to 1350 nm": 8.3}, "mean_interband_ε2_from_800_to_2500_nm": 26}, "ground_state": {"method": "r²SCAN", "program": "dft", "energy_above_hull_meV_per_atom": 5, "magnetic_order": "none"}, "notes_on_the_results": {"notes": ["The free electrons' plasma energy is 4.59 eV (5.0 across c and 3.6 along c). The plasmon is given for light polarised across c, where the crystal conducts best. That polarisation's ε₁ first rises through zero at 1.82 eV, but with an ε₂ of 11 that is too damped to count as a plasmon. The lowest zero that is sharp, or has little loss, is the plasmon at 6.52 eV. By axis, the lowest plasmons are: 6.52 eV (a zero at 1.82 eV is too damped) across c and 2.17 eV along c.", "Up to 8 eV, the mean ε₂ of the transitions between bands has a local peak of 14 at 2.8 eV. For light polarised across c, the ε₂ of the transitions between bands is already over 1 at 0.3 eV, the lowest energy that is looked at, so no onset is given. A clear window, in which it stays under 1 just above the plasmon, is looked for only where the plasmon lies under 5 eV.", "At 633 nm, by axis, ε is 0.04 + 16i across c and −2.7 + 6.9i along c. Depending on the polarisation, it reflects 50% across c and 46% along c, a contrast of 4 points.", "Between 0.5 and 5 eV, a small sphere of it in water absorbs with its most prominent peak at 4.96 eV, where its cross-section for each volume is 173 μm² per μm³ and ε is −2.7 + 2.2i for the polarisation that absorbs most. The sphere's plasmon needs ε₁ near −3.5 and a small ε₂.", "From 2.17 eV to 3.15 eV, ε₁ is negative for one polarisation and positive for another, and that is the widest of several such stretches. But to count as hyperbolic it has to be larger in size than ε₂ in both, and no such range is 0.05 eV wide. Within that stretch it comes nearest at 2.32 eV, where ε is −6.1 + 15i across c and 3.6 + 3.7i along c.", "The remaining notes are on the crystal's structure and ground state.", "The crystal's relaxation began in space group C2/m with 6 atoms in the primitive cell, and ended within 0.03 Å of the higher symmetry of space group P6/mmm."]}, "run_times": {"this_property": ["r²SCAN single point with independent-particle optics (6 atoms, 320 k-points, 54 empty bands, k·p interpolation between the k-points): 32 min on 4 vCPUs (AMD EPYC)."]}}